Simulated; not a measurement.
{"formula": "LaPN2", "space_group": "C2/c", "property": "band gap", "method": {"name": "HSE06, without phonons or spin–orbit coupling, but for the values that name the coupling", "program": "dft", "known_error": "In our tests on 150 semiconductors to which it gave 1 to 4 eV, HSE06 missed the measured gap by 0.3 eV on average, and was up to about 1 eV too narrow in ionic ones."}, "notes": ["HSE06's band edges were sought on its k-mesh, at points where the ground state's bands lie at or near their edges, and where its own levels pointed to a narrower gap. So a place that symmetry doesn't fix is usually taken from those bands, and is only rough.", "Coordinates of k are in the reciprocal axes of the conventional cell."], "values": {"band_gap_eV": 1.82, "gap_type": "indirect", "valence_top_at": "near k = (0, 0.75, 0)", "conduction_bottom_at": "near k = (0.19, 0, −0.48)", "least_direct_gap_eV": 2.58, "least_direct_gap_at": "near k = (0, 0.57, 0)", "band_gap_with_spin_orbit_eV": 1.82}, "structure": {"cell": {"a": 7.014, "b": 6.366, "c": 6.986, "beta": 116.06}, "sites": [["La", "4e", 0, 0.1502, 0.25], ["P", "4e", 0, 0.656, 0.25], ["N", "8f", 0.1208, 0.2094, 0.6435]], "relaxed_in": "r²SCAN", "starting_structure": "a calculated one from the Open Quantum Materials Database"}, "ground_state": {"method": "r²SCAN", "program": "dft", "energy_above_hull_meV_per_atom": 203, "band_gap_eV": 1.08, "magnetic_order": "none"}, "notes_on_the_results": {"notes": ["Spin–orbit coupling doesn't change the gap in r²SCAN on this structure, and so is taken not to change HSE06's."]}, "run_times": {"this_property": ["HSE06 single point with band energies (8 atoms, 147 k-points, bands at 8 k-points): 19 s on 16 vCPUs (AMD EPYC).", "r²SCAN+SOC single point with band energies (8 atoms, 75 k-points, with a search for the band edges over many further k-points): 8 s on 16 vCPUs (AMD EPYC).", "Together these used 7.2 vCPU-minutes.", "Of these, the runs added for a study of the band edges with spin–orbit coupling (methods run: r²SCAN+SOC) used 2.1 vCPU-minutes.", "A calculation may also rest on runs that weren't added for it."]}}